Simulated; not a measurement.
{"formula": "BaDy2PdO5", "space_group": "P4/mbm", "property": "point defect", "of": {"defect": "Ba on Pd's site"}, "method": {"name": "r²SCAN supercell at one k-point, searched from several starting structures in PBEsol, corrected for its size, and set against HSE06's band edges", "program": "VASP 6.6.1, with our DFT code for the band edges and the permittivity, and pydefect 0.10.1 for the correction"}, "notes": ["An electron that might trap itself beside it wasn't sought. Only the nearest neighbours are listed, so longer bonds may be left out.", "The remaining notes are on the crystal's structure and ground state.", "Dy is calculated as trivalent, with its 4f electrons held in the core, so their moment and levels are left out. Its PAW file is pslibrary's, regenerated with an added f projector that was set by agreement with VASP.", "The gap in r²SCAN is usually too narrow, but the 4f levels that are left out, above all Pr's and Tb's, can really lie inside a wide gap, and make the real one narrower still."], "caution": "Some of these results are doubtful; see the notes after them.", "values": {"stable_charges": null, "transition_levels": null}, "structure": {"cell": {"a": 6.512, "c": 5.855}, "sites": [["Ba", "2a", 0, 0, 0], ["Dy", "4h", 0.1731, 0.6731, 0.5], ["Pd", "2d", 0, 0.5, 0], ["O", "2b", 0, 0, 0.5], ["O", "8k", 0.3591, 0.8591, 0.259]], "relaxed_in": "r²SCAN", "starting_structure": "a measured one from the Crystallography Open Database"}, "ground_state": {"method": "r²SCAN", "program": "our DFT code", "energy_above_hull_meV_per_atom": 0, "magnetic_order_without_4f_moments": "none"}, "notes_on_the_results": {"notes": ["Charges from +2 to −2 were calculated, in a supercell of 72 atoms whose images lie 10.9 Å apart. There, at one mean-value k-point, away from Γ, VASP relaxed 13 defect structures with PBEsol, and then, with r²SCAN, the best at each charge that the defect held. A relaxation stops, often at its first step in the second functional, once it is predicted to gain under 4 meV more in the first or 8 meV in the second, and that gain is counted. One that runs out of steps may have up to 50 meV left. The size correction (after Kumagai and Oba) uses a static permittivity of 23.", "The band edges are HSE06's, by our DFT code, 3.9 eV apart. Aligned by the mean electrostatic potential, HSE06's valence-band top lies 0.80 eV below r²SCAN's, and its conduction-band bottom 0.60 eV above r²SCAN's, whose gap is 2.49 eV with the supercell's settings. The 4f electrons of Dy are held in the core, so any band edge, level or trapping that they would bring is left out. Unless it is said below, a deep level stays put while those edges move, so its depth changes by that edge's shift.", "The defect's levels aren't settled, since at a charge of −1 and −2 a run didn't finish or didn't settle.", "The study goes on without counting those runs of the defect, so none of the numbers below is settled. That leaves no calculated state at a charge of −1 and −2, though one there may be stable. It may lie far lower, so any formation energy below may be far too high, and any charge beyond those that were calculated is a guess. As the Fermi level rises through the gap, the defect's charge goes from +1 to 0. (+1/0) lies 0.67 eV above the valence-band top and 3.22 eV below the conduction-band bottom: its hole traps itself on a pair of O that were 2.74 Å apart. That comes from the closed shell's own orbital, counted from the band edge, which avoids the self-interaction that spreads such a carrier. This level moves with that edge, so HSE06's shift is no part of its depth. This study doesn't try the perfect crystal, which may trap a hole as deeply by itself.", "At a charge of 0, it has 6 O at 2.39 to 2.85 Å, where Pd had 4 O at 2.00 Å, and lies 0.8 Å off the site. At a charge of +1 the defect has the trapped hole. It is shared by two O, which close from 2.74 to 2.34 Å and hold 52% and 26% of its orbital.", "Formation energy, not settled: 4.71 eV with the Fermi level in mid-gap (4.04 eV at the valence-band top and 4.71 eV at the conduction-band bottom), under the conditions of growth that favour the defect most, with chemical potentials, counted from the elements at 0 K, of −4.29 eV for Ba and 0.00 eV for Pd, in equilibrium with solid Dy₂O₃ from the Materials Project and solid Ba₂PdO₃ from the Materials Project. Under the conditions that favour it least, it costs 0.61 eV more.", "At a charge of +1 the defect can capture an electron from the conduction-band bottom, which frees 3.22 eV. Its luminescence isn't settled, since its levels aren't, so these numbers are only for information. The atoms then move, by 5.4 amu^½ Å in mass-weighted distance, and give 1.15 eV to phonons, so the emission peaks at 2.07 eV. Of that relaxation, 0.28 eV is the correction for the cell's size, mostly for the ions' polarisation beyond it. The motion and its forces are only those within the cell. By the forces that set off that motion, the phonons' mean energy is 46 meV, and so the Huang–Rhys factor is 25. That makes the band 0.54 eV wide at half its height in the cold, and 0.64 eV at 300 K. The two states' parabolas cross 0.94 eV up, which is the classical barrier to capture without light. Any error in HSE06's gap passes into these energies.", "At a charge of −1 and −2 at least one starting structure didn't settle, or rearranged the whole cell, and is left out."], "on_the_method": {"known_error": "This sort of defect wasn't checked systematically, but donors' levels deeper than 0.1 eV were 0.4 eV from measured ones on average, and anion vacancies' 0.6 eV; formation energies were 0.5 eV off for Schottky and Frenkel pairs, nearly all in halides, and a like calculation of neutral oxygen vacancies was 0.8 eV off."}}, "run_times": {"this_property": ["Our DFT code, r²SCAN single point (18 atoms, 36 k-points): 13 s on 4 vCPUs (Intel Xeon).", "Our DFT code, HSE06 single point with band energies (18 atoms, 36 k-points, bands at 6 k-points): 2.6 min on 16 vCPUs (Intel Xeon).", "Our DFT code, r²SCAN single point with band energies (18 atoms, 5×5×5 k-mesh, bands at 4 k-points): 21 s on 4 vCPUs (Intel Xeon).", "Our DFT code, r²SCAN DFPT Γ-point phonons, permittivity and Born charges with their ground state (18 atoms, 54 k-points, 96-point k-mesh for the field's response in a reduced basis): 4.4 min on 16 vCPUs (AMD EPYC).", "pydefect, finite-size charge corrections, 10 runs: 2 to 4 s each on 4 vCPUs (AMD EPYC), summing to 29 s.", "Its runs, timed or not, include those on the perfect crystal, and any on an element, but not those behind its hull of competing phases."]}}